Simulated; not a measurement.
{"formula": "FeCoNiAl", "space_group": "F-43m", "property": "optical response and colour of a metal", "method": {"name": "r²SCAN", "program": "our DFT code", "known_error": "In our tests on 21 metals, its reflectance near 633 nm missed the measured one by 4 percentage points in the median, but by 19 to 28 in copper, TiN and AuAl₂, and in an earlier test by 38 in VN."}, "notes": ["The spectrum is that of independent particles, without local fields or spin–orbit coupling. The free electrons' damping isn't calculated, but taken as 0.1 eV. The transitions between bands are smeared by 0.1 eV, and their lifetimes, which would smooth peaks and dips, are left out.", "A reflectance is a flat surface's at normal incidence, and the colour is that of its mirror reflection in daylight. They and ε are means over polarisations. The film is free-standing and has that mean ε, and the sunlight is AM1.5G. The sphere is far smaller than the wavelength, and a value for a range is a mean over photon energy. The dip is the lowest clear local minimum from 390 to 750 nm, and its place is only rough.", "These are the figures of the magnetic order that is given, and can change much with that order. The plasma energy and colour can be far off if the moments are false.", "The lowest plasmon is taken as the first energy at which ε₁ rises through zero with an ε₂ under 2, or under 5 if that zero is sharp. The strongest peak of energy loss can lie far higher. Over 8 eV ε₁ often grazes zero, so the plasmon can be many eV wide, and another zero could have counted. Its energy hasn't been tested against measurement.", "The remaining notes are on the crystal's structure and ground state.", "r²SCAN puts the magnetic metals Cr, Fe and Co too low in energy beside many of their compounds, so one that has been made can seem unstable, most of all where that element is among its competing phases.", "r²SCAN can give a metal moments that are too large, or that the real one lacks, and can choose the wrong order."], "structure": {"cell": {"a": 5.718}, "sites": [["Fe", "4a", 0, 0, 0], ["Co", "4c", 0.25, 0.25, 0.25], ["Ni", "4d", 0.75, 0.75, 0.75], ["Al", "4b", 0.5, 0.5, 0.5]], "relaxed_in": "r²SCAN", "starting_structure": "a calculated one from the Open Quantum Materials Database"}, "values": {"unscreened_plasma_energy_of_free_electrons_eV": 6.82, "lowest_plasmon_eV": 16.91, "interband_onset_eV": null, "reflectance_percent": {"450 nm": 63, "550 nm": 49, "633 nm": 55, "650 nm": 58}, "permittivity_at_633_nm": {"ε1": -1.8, "ε2": 20}, "dip_in_reflectance": {"wavelength_nm": 530, "reflectance_percent": 47}, "interband_ε2": {"0.5 eV": 11, "0.75 eV": 2.8, "1 eV": 0.74, "1.25 eV": 2.6, "1.5 eV": 9.2, "2 eV": 18, "3 eV": 12, "5 eV": 6.0}, "plasmonic_quality_−ε1/ε2_at_633_nm": 0.09, "colour_CIELAB": {"L*": 77, "a*": 7, "b*": -11, "C*": 13}, "sunlight_absorbed_by_an_opaque_piece_percent": 39, "daylight_through_a_10_nm_film_percent": 24, "absorption_of_a_small_sphere_in_water_um2_per_um3": {"400 to 700 nm": 13, "700 to 1350 nm": 8.3}, "mean_interband_ε2_from_800_to_2500_nm": 3.8}, "ground_state": {"method": "r²SCAN", "program": "our DFT code", "energy_above_hull_meV_per_atom": 69, "magnetic_order": "ferromagnetic"}, "repeats": [{"of": "a metal's optical spectrum", "report": ["Where the record gives no value, any figure that this repeat has for it isn't a value either.", "Optical spectrum by independent particles, in VASP with r²SCAN, on the structure that r²SCAN relaxed in our DFT code, without local fields or spin–orbit coupling. It takes from our DFT code what the highest bands add to ε₁. The free electrons' damping isn't calculated, but taken as 0.1 eV. VASP smears the transitions by 0.16 eV, against 0.1 in our DFT code, so more of the lowest ones' absorption can show at 0.5 eV.", "The free electrons' plasma energy is 6.75 eV. The mean ε₁ first rises through zero at 1.37 eV, but with an ε₂ of 7.4 that is too damped to count as a plasmon. The lowest zero that is sharp, or has little loss, is the plasmon at 16.93 eV.", "The transitions between bands give a mean ε₂ of 10 at 0.5 eV, 1.1 at 1 eV, 20 at 2 eV, 13 at 3 eV and 5.9 at 5 eV. Up to 8 eV, it has peaks of 23 at 1.9 eV, 24 at 2.6 eV and 7.7 at 6.7 eV. It is already over 1 at 0.3 eV, the lowest energy that is looked at, so no onset is given. A clear window, in which it stays under 1 just above the plasmon, is looked for only where the plasmon lies under 5 eV.", "At 633 nm (1.96 eV) the mean ε is 0.35 + 22i, which carries no surface plasmon at this wavelength, so that the quality −ε₁/ε₂ counts as 0, and a flat surface reflects 55%, as a mean over polarisations.", "It reflects 62% at 450 nm, 49% at 550 nm and 55% at 650 nm, with a dip to 49% at 539 nm. In daylight that is a lightness L* of 77, with a* = 6 (red is positive and green negative) and b* = −9 (yellow is positive and blue negative), for a chroma of 10.", "An opaque piece absorbs 39% of sunlight (AM1.5G), and a free film 10 nm thick would pass 23% of daylight.", "A sphere of it in water, far smaller than the wavelength, has a cross-section for absorption, in μm² for each μm³, of 13 from 400 to 700 nm and 8.5 from 700 to 1350 nm, as means over photon energy. Between 0.5 and 5 eV its most prominent peak is at 1.30 eV, where it is 24 and ε is −4.0 + 5.9i. By 5 eV it has risen further, to 70. The sphere's plasmon needs ε₁ near −3.5 and a small ε₂.", "From 800 to 2500 nm the transitions between bands give a mean ε₂ of 4.1. Within that range their ε₂ is 10 at 0.5 eV, 2.9 at 0.75 eV, 1.1 at 1 eV, 2.9 at 1.25 eV and 9.1 at 1.5 eV.", "These values are from the mean of the spectra on several k-meshes, whose plasma energies are 6.7, 6.7 and 6.8 eV."]}], "notes_on_the_results": {"notes": ["The mean ε₁ first rises through zero at 1.36 eV, but with an ε₂ of 7.0 that is too damped to count as a plasmon. The lowest zero that is sharp, or has little loss, is the plasmon at 16.91 eV.", "Up to 8 eV, the mean ε₂ of the transitions between bands has local peaks of 28 at 1.8 eV, 28 at 2.6 eV and 8.3 at 6.7 eV. It is already over 1 at 0.3 eV, the lowest energy that is looked at, so no onset is given. But it falls under 1 higher up. Counting only energies below 5 eV, it stays there longest from 0.92 eV, and that stretch ends at 1.11 eV. A clear window, in which it stays under 1 just above the plasmon, is looked for only where the plasmon lies under 5 eV.", "Between 0.5 and 5 eV, a small sphere of it in water absorbs with its most prominent peak at 1.29 eV, where its cross-section for each volume is 25 μm² per μm³ and ε is −4.4 + 5.5i. By 5 eV that cross-section has risen further, to 70. The sphere's plasmon needs ε₁ near −3.5 and a small ε₂."]}, "run_times": {"this_property": ["Our DFT code, r²SCAN single point with independent-particle optics (4 atoms, 17×17×17 k-mesh, 62 bands, k·p interpolation between the k-points, spin-polarised): 2.4 min on 4 vCPUs (Intel Xeon)."]}}